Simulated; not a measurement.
{"formula": "PdSO3", "space_group": "P2_1/m", "property": "electric field gradients and quadrupole couplings", "method": {"name": "r²SCAN+rVV10", "program": "dft", "known_error": "In our tests on 74 crystals, 83 quadrupole couplings of various elements lay typically 10% from the measured ones, and within 25% four times in five, though small ones can be far off."}, "notes": ["The gradients are for atoms at rest. Vzz is the tensor's principal value of largest size. A coupling is the size of eQVzz/h, for the isotope's tabulated quadrupole moment Q (Stone, IAEA, INDC(NDS)-0833, 2021). A site's number counts its element's sites in the structure's order."], "caution": "The crystal's structure or ground state is in some doubt; see the notes after the results.", "values": {"sites": {"Pd": {"Vzz_1e21_V_per_m2": null}, "S": {"Vzz_1e21_V_per_m2": -9.05, "asymmetry": 0.02, "isotope": "33S", "quadrupole_coupling_size_MHz": 15.2, "highest_NQR_line_MHz": 7.6}, "O1": {"Vzz_1e21_V_per_m2": 12.2, "asymmetry": 0.53, "Vzz_axis": "towards a neighbouring S", "isotope": "17O", "quadrupole_coupling_size_MHz": 7.56, "highest_NQR_line_MHz": 2.16}, "O2": {"Vzz_1e21_V_per_m2": 13.9, "asymmetry": 0.49, "Vzz_axis": "towards a neighbouring S", "isotope": "17O", "quadrupole_coupling_size_MHz": 8.6, "highest_NQR_line_MHz": 2.47}}}, "structure": {"cell": {"a": 5, "b": 6.343, "c": 5.042, "beta": 119.34}, "sites": [["Pd", "2e", 0.157, 0.25, 0.3517], ["S", "2e", 1.0114, 0.25, 0.6906], ["O", "2e", 0.2816, 0.25, 1.001], ["O", "4f", 0.1983, 0.5679, 0.3555]], "relaxed_in": "r²SCAN+rVV10", "starting_structure": "a calculated one from the Alexandria database"}, "ground_state": {"method": "r²SCAN+rVV10", "program": "dft", "energy_above_hull_meV_per_atom": 53, "magnetic_order": "none"}, "notes_on_the_results": {"notes": ["In 10²¹ V/m², Vzz comes out as −18.8 (asymmetry 0.41) at Pd. That isn't given as a value, since it's what is left of large parts that cancel, on which our codes have disagreed.", "By Löwdin's projections, O1's p orbital along the axis of Vzz holds 1.43 electrons, and the two across it 1.75 each on average; O2's p orbital along the axis of Vzz holds 1.42 electrons, and the two across it 1.77 each on average. These counts move charge from anions to cations, so they compare only between sites with like neighbours, and to about 0.03 electron. In our tests such counts followed large changes of a gradient, but not always those of about 10%.", "The remaining notes are on the crystal's structure and ground state.", "Learned potentials relaxed some other structures of this formula and put them higher, and DFT didn't calculate them, so one may still be lower.", "In our tests on compounds of Rh, Ir, Pd, Pt or Au with oxygen or a halogen, so narrow a gap in r²SCAN+rVV10 was typically 45 to 65% narrower than HSE06's, which may itself be too wide."]}, "run_times": {"this_property": ["r²SCAN+rVV10 single point with electric field gradients (10 atoms, 288 k-points): 6 s on 16 vCPUs (AMD EPYC).", "r²SCAN+rVV10 single point (10 atoms, 288 k-points): 7 s on 16 vCPUs (AMD EPYC).", "Together these used 3.5 vCPU-minutes."]}}